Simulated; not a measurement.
{"formula": "FrY2CuS4", "space_group": "Cmcm", "property": "spin–orbit splittings at the band edges", "method": {"name": "r²SCAN with spin–orbit coupling", "program": "dft", "known_error": "In our tests on 11 semiconductors with no atom heavier than tellurium, r²SCAN's split-off energies were typically 5% under the measured ones (in Carrier and Wei, arXiv:cond-mat/0403409), while its gaps are usually too narrow, and its spin splittings have had only one test against measurement (Sakano et al., arXiv:1205.3005)."}, "notes": ["The bands, and so the gap, were made self-consistent with spin–orbit coupling, with no atom moved.", "The crystal has an inversion, which with time reversal keeps every level twofold, so no band's spins are split.", "Coordinates of k are in the reciprocal axes of the conventional cell.", "The remaining notes are on the crystal's structure and ground state.", "Nearly all the compounds of Fr from which the hull is built are copies of like elements' compounds, so a missing competing phase is likelier than usual.", "r²SCAN puts Cu's and Ag's filled d levels too high, so such a compound's gap is typically 0.6 to 1.1 eV too narrow, and can close."], "values": {"r²SCAN_gap_without_the_coupling_eV": 1.22, "r²SCAN_gap_with_the_coupling_eV": 1.22, "valence_top_at": "near k = (0, 1, 0.34)", "conduction_bottom_at": "zone-boundary point k = (0, 1, 0)", "valence_spin_splitting_meV": 0, "valence_spin_splitting_coefficient_α_eV_Å": 0, "conduction_spin_splitting_meV": 0, "conduction_spin_splitting_coefficient_α_eV_Å": 0}, "structure": {"cell": {"a": 4.018, "b": 14.192, "c": 13.9}, "sites": [["Fr", "4c", 0, 0.1043, 0.25], ["Y", "8f", 0, 0.3657, 0.0606], ["Cu", "4c", 0, 0.8293, 0.25], ["S", "4a", 0, 0, 0], ["S", "4c", 0, 0.4126, 0.25], ["S", "8f", 0, 0.2543, 0.6044]], "relaxed_in": "r²SCAN", "starting_structure": "a guess, made by putting other elements into another crystal's structure, with its cell estimated from like compounds, by learned potentials and a fit to DFT's volumes"}, "ground_state": {"method": "r²SCAN", "program": "dft", "energy_above_hull_meV_per_atom": 0, "magnetic_order": "none"}, "notes_on_the_results": {"notes": ["Without the coupling, neither edge is a threefold level that lies clear of the other bands, so no split-off energy is given."]}, "run_times": {"this_property": ["r²SCAN+SOC single point with band energies (16 atoms, 24 k-points, with a search for the band edges over many further k-points): 9.2 min on 16 vCPUs (Intel Xeon)."]}}